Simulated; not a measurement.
{"material": "amorphous B₁O₀.₉₁N₀.₃₉ on Si", "family": "amorphous insulators on silicon, germanium and other cubic channels", "design": {"channel": "Si", "host": "B", "guest": null, "share": 0.2, "nitrogen": 0.3}, "what": "one periodic stack of amorphous B₁O₀.₉₁N₀.₃₉ and Si(001), with two interfaces", "formula": "B69N31O73Si88", "method": "A stack is periodic, with two abrupt interfaces on Si(001), and has no native oxide, interlayer, hydrogen or fixed charge. The insulator has just enough extra anions to take the electrons of the faces' cut bonds. The insulator was melted and quenched between the faces by the learned potential PET-MAD, with every mass set to 25 u, under restraints that keep the channel whole, its back bonds free of anions, the anions apart and the film unpolarised. Then r²SCAN relaxed it for up to about eight steps at one k-point, with the channel's inner planes held, and lined up the two sides by the potentials at their atoms. The insulator's edges are medians over 6 cells of the glass alone, which PET-MAD quenched and r²SCAN relaxed. They are from PBE0 with 1/ε∞ of exact exchange, in one snapshot of PET-MAD's zero-point and 300 K vibrations. The channel's edges are HSE06's at r²SCAN's lattice, with the valence edge raised as spin–orbit coupling raises r²SCAN's. The code is our DFT code, but for the channel's lattice and spin–orbit shift and the glass's ε∞, which are VASP's.", "check_against_measurements": {"summary": "This method failed its check, against internal photoemission from one group on 12 channels and photoemission from seven groups on silicon. Between channels, a change in the insulator's conduction edge over the channel's valence edge was 0.68 eV off (root mean square), where 0.5 was allowed and predicting no change gives 0.70. A change of insulator was 0.69 eV off for electrons, against 0.64, and 0.87 for holes, against 0.92. Without silica, both were about twice as far off as predicting no change. Against internal photoemission, the conduction edges of insulators other than silica lay 0.5 eV too low on silicon, on average, and 0.5 eV too high on germanium. Barriers for holes were 0.7 eV too high on average, and Al₂O₃'s and HfO₂'s on silicon 0.9 to 2.3 eV too high. Nine of the alloy channels weren't compared, SiGe among them. The channel's gap, which the barrier for electrons subtracts, is unchecked, as are the density, the permittivity and the bonds.", "properties": {}}, "caveats": ["The potential feels no long-range field, and it sets where the ions near the interface end up, and so the interface's dipole. Melting eight pairs again in r²SCAN moved their mean barriers by up to 0.7 eV, and the standard errors leave that out.", "A stack has a gap if r²SCAN gives it over 0.3 eV at its one k-point. The others are averaged in, and the mean is unsound if they are the majority.", "By our own rule, a cell is partly crystallised if its cations' strongest Bragg peak is over half a perfect crystal's. Glassy ones have 0.15 to 0.4 of it, and some lie between.", "The hybrid's gaps of these glasses can miss those of real films by about 2 eV either way. Silica's is 9.9 eV against a measured 8.9 (Afanas'ev and Stesmans, 2000)."], "this_stack": {"electron_barrier_ev": 4.337, "hole_barrier_ev": 2.651, "r2scan_gap_at_one_k_point_ev": 0.66}, "mean_of_all_stacks": {"electron_barrier_ev": 3.81, "hole_barrier_ev": 3.181, "percent_with_a_gap": 50.0}, "partly_crystallised": false, "strongest_bragg_peak_of_the_cations": 0.312, "mean_atom_of_the_channel_faces": {"bonds_to_insulator_anions": 2.062, "bonds_to_insulator_cations": 0.25, "bonds_along_the_face": 0.0, "share_with_under_four_bonds": 0.0}, "largest_force_left_ev_angstrom": 0.659, "quench_ps": 13.8, "structure_from_learned_potential": {"lattice_angstrom": [[10.88, 0.0, 0.0], [0.0, 10.88, 0.0], [0.0, 0.0, 34.847]], "sites_fractional": [["Si", 0.9872, 0.9932, 0.3799], ["Si", 0.2627, 0.2552, 0.3945], ["Si", 0.0232, 0.5145, 0.3909], ["Si", 0.2167, 0.7296, 0.3889], ["Si", 0.5313, 0.0205, 0.3874], ["Si", 0.7254, 0.2378, 0.3834], ["Si", 0.4777, 0.4657, 0.3909], ["Si", 0.7873, 0.7832, 0.3897], ["Si", 0.1278, 0.3684, 0.3533], ["Si", 0.3712, 0.1186, 0.353], ["Si", 0.1227, 0.8688, 0.3468], ["Si", 0.3749, 0.6239, 0.3559], ["Si", 0.6124, 0.3726, 0.3471], ["Si", 0.8643, 0.1253, 0.3459], ["Si", 0.6311, 0.8715, 0.3514], ["Si", 0.8751, 0.6213, 0.3536], ["Si", 0.0003, 0.2514, 0.3123], ["Si", 0.251, 0.9978, 0.3119], ["Si", 0.9941, 0.7431, 0.311], ["Si", 0.2518, 0.4981, 0.314], ["Si", 0.4906, 0.243, 0.311], ["Si", 0.7451, 0.9956, 0.3096], ["Si", 0.4985, 0.7467, 0.3145], ["Si", 0.7478, 0.5004, 0.3131], ["Si", 0.125, 0.125, 0.2732], ["Si", 0.375, 0.375, 0.2732], ["Si", 0.125, 0.625, 0.2732], ["Si", 0.375, 0.875, 0.2732], ["Si", 0.625, 0.125, 0.2732], ["Si", 0.875, 0.375, 0.2732], ["Si", 0.625, 0.625, 0.2732], ["Si", 0.875, 0.875, 0.2732], ["Si", 0.0, 0.0, 0.2342], ["Si", 0.25, 0.25, 0.2342], ["Si", 0.0, 0.5, 0.2342], ["Si", 0.25, 0.75, 0.2342], ["Si", 0.5, 0.0, 0.2342], ["Si", 0.75, 0.25, 0.2342], ["Si", 0.5, 0.5, 0.2342], ["Si", 0.75, 0.75, 0.2342], ["Si", 0.125, 0.375, 0.1951], ["Si", 0.375, 0.125, 0.1951], ["Si", 0.125, 0.875, 0.1951], ["Si", 0.375, 0.625, 0.1951], ["Si", 0.625, 0.375, 0.1951], ["Si", 0.875, 0.125, 0.1951], ["Si", 0.625, 0.875, 0.1951], ["Si", 0.875, 0.625, 0.1951], ["Si", 0.0, 0.25, 0.1561], ["Si", 0.25, 0.0, 0.1561], ["Si", 0.0, 0.75, 0.1561], ["Si", 0.25, 0.5, 0.1561], ["Si", 0.5, 0.25, 0.1561], ["Si", 0.75, 0.0, 0.1561], ["Si", 0.5, 0.75, 0.1561], ["Si", 0.75, 0.5, 0.1561], ["Si", 0.125, 0.125, 0.1171], ["Si", 0.375, 0.375, 0.1171], ["Si", 0.125, 0.625, 0.1171], ["Si", 0.375, 0.875, 0.1171], ["Si", 0.625, 0.125, 0.1171], ["Si", 0.875, 0.375, 0.1171], ["Si", 0.625, 0.625, 0.1171], ["Si", 0.875, 0.875, 0.1171], ["Si", 0.999, 0.9996, 0.0772], ["Si", 0.2536, 0.245, 0.0793], ["Si", 0.0043, 0.4973, 0.0759], ["Si", 0.2517, 0.7504, 0.0767], ["Si", 0.4958, 0.9999, 0.0778], ["Si", 0.7567, 0.2493, 0.0768], ["Si", 0.5017, 0.4987, 0.0793], ["Si", 0.7553, 0.7488, 0.0777], ["Si", 0.1375, 0.3665, 0.039], ["Si", 0.3811, 0.1351, 0.0374], ["Si", 0.126, 0.8795, 0.0372], ["Si", 0.3787, 0.6201, 0.0397], ["Si", 0.629, 0.3794, 0.0405], ["Si", 0.8785, 0.12, 0.0353], ["Si", 0.6216, 0.8709, 0.0411], ["Si", 0.8857, 0.6312, 0.0368], ["Si", 0.0255, 0.2349, 0.9983], ["Si", 0.237, 0.0272, 0.0011], ["Si", 0.0009, 0.7652, 0.9947], ["Si", 0.2841, 0.4691, 0.0014], ["Si", 0.5158, 0.2577, 0.9969], ["Si", 0.7059, 0.0255, 0.0033], ["Si", 0.5216, 0.7268, 0.0015], ["Si", 0.732, 0.5279, 0.0032], ["B", 0.9751, 0.285, 0.5984], ["O", 0.6897, 0.4944, 0.8638], ["N", 0.2282, 0.1884, 0.4401], ["B", 0.2513, 0.0893, 0.8646], ["N", 0.9481, 0.186, 0.8202], ["B", 0.3623, 0.0043, 0.8115], ["B", 0.6577, 0.9915, 0.8492], ["B", 0.5564, 0.3453, 0.7793], ["B", 0.471, 0.2361, 0.5716], ["O", 0.5448, 0.7065, 0.6932], ["B", 0.0646, 0.4595, 0.8235], ["O", 0.4299, 0.595, 0.5834], ["O", 0.525, 0.5057, 0.9299], ["N", 0.4431, 0.7518, 0.8939], ["B", 0.3738, 0.4152, 0.7384], ["B", 0.7579, 0.7079, 0.816], ["B", 0.8427, 0.6246, 0.6176], ["O", 0.9347, 0.3828, 0.577], ["O", 0.0711, 0.0969, 0.4029], ["N", 0.2105, 0.1857, 0.6896], ["N", 0.758, 0.3124, 0.8285], ["O", 0.3844, 0.852, 0.4812], ["O", 0.0389, 0.7287, 0.767], ["O", 0.9972, 0.7718, 0.8319], ["B", 0.8862, 0.2991, 0.8316], ["B", 0.551, 0.5545, 0.5859], ["B", 0.4806, 0.785, 0.7161], ["N", 0.5074, 0.7464, 0.5359], ["O", 0.558, 0.7649, 0.4548], ["B", 0.9721, 0.9767, 0.8997], ["O", 0.385, 0.3325, 0.5701], ["B", 0.5086, 0.1123, 0.6364], ["B", 0.025, 0.1275, 0.8479], ["B", 0.9546, 0.7567, 0.7947], ["B", 0.8785, 0.8437, 0.444], ["O", 0.9621, 0.1647, 0.587], ["N", 0.0896, 0.727, 0.955], ["N", 0.4969, 0.913, 0.7253], ["B", 0.6179, 0.5725, 0.7835], ["O", 0.2139, 0.4018, 0.6067], ["B", 0.1389, 0.3702, 0.637], ["N", 0.9242, 0.6603, 0.5944], ["O", 0.7613, 0.5927, 0.643], ["O", 0.4367, 0.9153, 0.7975], ["N", 0.9744, 0.3959, 0.846], ["O", 0.944, 0.8646, 0.4768], ["O", 0.4469, 0.7956, 0.9655], ["O", 0.1413, 0.1414, 0.974], ["N", 0.5245, 0.0559, 0.6693], ["B", 0.4898, 0.4035, 0.9517], ["O", 0.9783, 0.4428, 0.4301], ["B", 0.1763, 0.7682, 0.5301], ["N", 0.4213, 0.2734, 0.474], ["B", 0.4072, 0.6882, 0.5597], ["B", 0.6858, 0.4235, 0.8319], ["B", 0.2168, 0.3121, 0.6984], ["B", 0.1707, 0.0912, 0.7967], ["B", 0.8809, 0.3965, 0.9481], ["N", 0.6916, 0.0907, 0.8333], ["O", 0.3021, 0.3531, 0.8798], ["B", 0.2174, 0.0993, 0.9399], ["B", 0.9279, 0.722, 0.8611], ["N", 0.6292, 0.1351, 0.4071], ["B", 0.5587, 0.0142, 0.7047], ["N", 0.151, 0.1024, 0.8379], ["B", 0.4016, 0.7906, 0.517], ["N", 0.3678, 0.3626, 0.408], ["O", 0.9001, 0.856, 0.9741], ["B", 0.2582, 0.8668, 0.6639], ["O", 0.6969, 0.6842, 0.501], ["B", 0.3076, 0.2022, 0.4739], ["O", 0.5358, 0.2213, 0.5368], ["O", 0.5887, 0.2301, 0.7908], ["B", 0.3927, 0.7548, 0.9333], ["O", 0.5853, 0.4887, 0.6169], ["B", 0.1031, 0.6226, 0.7753], ["O", 0.9462, 0.3086, 0.967], ["B", 0.9947, 0.3832, 0.8869], ["O", 0.7223, 0.9693, 0.96], ["B", 0.435, 0.8725, 0.7603], ["B", 0.064, 0.901, 0.4777], ["O", 0.6622, 0.0645, 0.7239], ["O", 0.804, 0.3427, 0.4068], ["O", 0.4731, 0.3508, 0.7505], ["O", 0.0807, 0.7536, 0.554], ["O", 0.0792, 0.1021, 0.7708], ["O", 0.9009, 0.4182, 0.9101], ["B", 0.6786, 0.7339, 0.4657], ["B", 0.5213, 0.2193, 0.499], ["O", 0.2781, 0.1375, 0.507], ["O", 0.2236, 0.6114, 0.7686], ["O", 0.6915, 0.6412, 0.9135], ["O", 0.6414, 0.6705, 0.8075], ["B", 0.6527, 0.5263, 0.6474], ["B", 0.9867, 0.1338, 0.5501], ["N", 0.2341, 0.1519, 0.9032], ["O", 0.3556, 0.0336, 0.8506], ["N", 0.3895, 0.7536, 0.7458], ["B", 0.1324, 0.0971, 0.4369], ["O", 0.3864, 0.5397, 0.7318], ["O", 0.7924, 0.4647, 0.9647], ["B", 0.4398, 0.3601, 0.4431], ["N", 0.3941, 0.3848, 0.9794], ["B", 0.6821, 0.2053, 0.817], ["B", 0.3298, 0.638, 0.7494], ["B", 0.215, 0.071, 0.69], ["B", 0.0088, 0.6546, 0.5646], ["O", 0.9827, 0.7046, 0.8961], ["O", 0.9604, 0.3799, 0.5091], ["N", 0.8637, 0.1299, 0.7549], ["B", 0.8267, 0.9158, 0.9482], ["O", 0.8312, 0.7577, 0.7877], ["N", 0.3031, 0.7462, 0.54], ["N", 0.8067, 0.6806, 0.8535], ["O", 0.0713, 0.9019, 0.9076], ["B", 0.7613, 0.097, 0.7404], ["O", 0.9793, 0.0886, 0.8828], ["B", 0.2767, 0.4601, 0.8602], ["N", 0.7747, 0.7604, 0.4397], ["B", 0.5342, 0.8186, 0.878], ["B", 0.1909, 0.157, 0.5346], ["O", 0.2763, 0.9997, 0.955], ["N", 0.4919, 0.1646, 0.603], ["B", 0.9595, 0.1403, 0.7807], ["O", 0.6245, 0.5911, 0.7454], ["B", 0.2617, 0.8245, 0.465], ["O", 0.2676, 0.8101, 0.4269], ["B", 0.5887, 0.0951, 0.4444], ["O", 0.2856, 0.058, 0.785], ["O", 0.912, 0.1653, 0.52], ["O", 0.0304, 0.3087, 0.6326], ["N", 0.1618, 0.8183, 0.491], ["O", 0.6068, 0.1491, 0.4788], ["B", 0.188, 0.6409, 0.9513], ["N", 0.6033, 0.4516, 0.7999], ["O", 0.1775, 0.3999, 0.673], ["O", 0.1851, 0.4677, 0.8347], ["O", 0.0962, 0.0755, 0.5399], ["B", 0.9716, 0.4378, 0.5438], ["O", 0.2935, 0.7879, 0.6418], ["O", 0.1197, 0.6247, 0.4044], ["B", 0.6154, 0.6729, 0.5307], ["B", 0.2643, 0.3322, 0.5783], ["O", 0.0339, 0.528, 0.7918], ["N", 0.6191, 0.8867, 0.8648], ["N", 0.6276, 0.6272, 0.9806], ["B", 0.4946, 0.87, 0.4552], ["O", 0.2136, 0.9496, 0.6878], ["N", 0.902, 0.8886, 0.4057], ["O", 0.0997, 0.3362, 0.9034], ["O", 0.1833, 0.263, 0.556], ["O", 0.1059, 0.0085, 0.4629], ["O", 0.2684, 0.3524, 0.732], ["O", 0.8586, 0.9371, 0.9109], ["O", 0.3508, 0.5611, 0.8642], ["O", 0.1859, 0.5341, 0.971], ["B", 0.2099, 0.2834, 0.8955], ["B", 0.0493, 0.7808, 0.9188], ["B", 0.923, 0.2669, 0.4975], ["O", 0.564, 0.3017, 0.9522], ["B", 0.5892, 0.5979, 0.7085], ["B", 0.8953, 0.3489, 0.4332], ["O", 0.8998, 0.2546, 0.4591], ["O", 0.6053, 0.1305, 0.9975], ["O", 0.6163, 0.5038, 0.6837], ["O", 0.5289, 0.4523, 0.4376], ["B", 0.6157, 0.5867, 0.9402], ["N", 0.5117, 0.9839, 0.437], ["B", 0.356, 0.6492, 0.8908], ["N", 0.2887, 0.6741, 0.926], ["O", 0.6359, 0.5834, 0.5578], ["O", 0.0223, 0.5517, 0.5415], ["B", 0.7282, 0.6028, 0.878]]}, "structure_after_r2scan": {"lattice_angstrom": [[10.88, 0.0, 0.0], [0.0, 10.88, 0.0], [0.0, 0.0, 34.847]], "sites_fractional": [["Si", 0.9895, 0.9925, 0.3811], ["Si", 0.2626, 0.2578, 0.3959], ["Si", 0.0243, 0.5212, 0.3921], ["Si", 0.217, 0.7349, 0.3894], ["Si", 0.5341, 0.0258, 0.3866], ["Si", 0.7293, 0.2425, 0.3835], ["Si", 0.479, 0.4662, 0.392], ["Si", 0.7856, 0.7874, 0.391], ["Si", 0.1274, 0.3717, 0.3548], ["Si", 0.3702, 0.1215, 0.3539], ["Si", 0.1219, 0.8698, 0.3464], ["Si", 0.3769, 0.627, 0.3573], ["Si", 0.6134, 0.3757, 0.3474], ["Si", 0.8679, 0.1272, 0.347], ["Si", 0.6326, 0.8746, 0.3515], ["Si", 0.8741, 0.6245, 0.3548], ["Si", 0.0022, 0.2534, 0.3125], ["Si", 0.2518, 0.999, 0.3119], ["Si", 0.9936, 0.7431, 0.311], ["Si", 0.2529, 0.4992, 0.3147], ["Si", 0.4916, 0.2444, 0.3112], ["Si", 0.7484, 0.9985, 0.3099], ["Si", 0.4995, 0.748, 0.3144], ["Si", 0.7493, 0.502, 0.313], ["Si", 0.125, 0.125, 0.2732], ["Si", 0.375, 0.375, 0.2732], ["Si", 0.125, 0.625, 0.2732], ["Si", 0.375, 0.875, 0.2732], ["Si", 0.625, 0.125, 0.2732], ["Si", 0.875, 0.375, 0.2732], ["Si", 0.625, 0.625, 0.2732], ["Si", 0.875, 0.875, 0.2732], ["Si", 0.0, 0.0, 0.2342], ["Si", 0.25, 0.25, 0.2342], ["Si", 0.0, 0.5, 0.2342], ["Si", 0.25, 0.75, 0.2342], ["Si", 0.5, 0.0, 0.2342], ["Si", 0.75, 0.25, 0.2342], ["Si", 0.5, 0.5, 0.2342], ["Si", 0.75, 0.75, 0.2342], ["Si", 0.125, 0.375, 0.1951], ["Si", 0.375, 0.125, 0.1951], ["Si", 0.125, 0.875, 0.1951], ["Si", 0.375, 0.625, 0.1951], ["Si", 0.625, 0.375, 0.1951], ["Si", 0.875, 0.125, 0.1951], ["Si", 0.625, 0.875, 0.1951], ["Si", 0.875, 0.625, 0.1951], ["Si", 0.0, 0.25, 0.1561], ["Si", 0.25, 0.0, 0.1561], ["Si", 0.0, 0.75, 0.1561], ["Si", 0.25, 0.5, 0.1561], ["Si", 0.5, 0.25, 0.1561], ["Si", 0.75, 0.0, 0.1561], ["Si", 0.5, 0.75, 0.1561], ["Si", 0.75, 0.5, 0.1561], ["Si", 0.125, 0.125, 0.1171], ["Si", 0.375, 0.375, 0.1171], ["Si", 0.125, 0.625, 0.1171], ["Si", 0.375, 0.875, 0.1171], ["Si", 0.625, 0.125, 0.1171], ["Si", 0.875, 0.375, 0.1171], ["Si", 0.625, 0.625, 0.1171], ["Si", 0.875, 0.875, 0.1171], ["Si", 0.9983, 0.9996, 0.0777], ["Si", 0.2499, 0.2466, 0.0792], ["Si", 0.0008, 0.4993, 0.0764], ["Si", 0.2482, 0.7532, 0.0766], ["Si", 0.4929, 0.0003, 0.0778], ["Si", 0.7532, 0.2519, 0.0774], ["Si", 0.4978, 0.5024, 0.0801], ["Si", 0.7528, 0.7503, 0.078], ["Si", 0.1296, 0.3668, 0.0395], ["Si", 0.3733, 0.1328, 0.0374], ["Si", 0.1194, 0.878, 0.0359], ["Si", 0.374, 0.6221, 0.0401], ["Si", 0.6218, 0.3811, 0.042], ["Si", 0.8741, 0.1191, 0.0371], ["Si", 0.6172, 0.869, 0.041], ["Si", 0.8804, 0.6316, 0.0368], ["Si", 0.0193, 0.2302, 0.9994], ["Si", 0.2291, 0.0267, 1.0], ["Si", 0.9866, 0.7685, 0.9938], ["Si", 0.2738, 0.4733, 0.0028], ["Si", 0.506, 0.2598, 0.9997], ["Si", 0.7004, 0.0293, 0.0058], ["Si", 0.5175, 0.7238, 0.001], ["Si", 0.7268, 0.5249, 0.0044], ["B", 0.9961, 0.3095, 0.6032], ["O", 0.6663, 0.4744, 0.8644], ["N", 0.2229, 0.1983, 0.4424], ["B", 0.2205, 0.0695, 0.8613], ["N", 0.9243, 0.1723, 0.8157], ["B", 0.3326, 0.9795, 0.8095], ["B", 0.6479, 0.9653, 0.8458], ["B", 0.5189, 0.3117, 0.7849], ["B", 0.4725, 0.2292, 0.5717], ["O", 0.5436, 0.6749, 0.7001], ["B", 0.0343, 0.4623, 0.8287], ["O", 0.4043, 0.6216, 0.5826], ["O", 0.512, 0.5024, 0.9323], ["N", 0.4328, 0.7378, 0.8947], ["B", 0.3348, 0.4037, 0.755], ["B", 0.7336, 0.6812, 0.8131], ["B", 0.8189, 0.6486, 0.6076], ["O", 0.9732, 0.4143, 0.5822], ["O", 0.0832, 0.0905, 0.4028], ["N", 0.1935, 0.1877, 0.7067], ["N", 0.7334, 0.2904, 0.8295], ["O", 0.3778, 0.8727, 0.4809], ["O", 0.0143, 0.7206, 0.768], ["O", 0.9621, 0.7768, 0.831], ["B", 0.8622, 0.2827, 0.8291], ["B", 0.5237, 0.5797, 0.5865], ["B", 0.48, 0.7576, 0.7212], ["N", 0.4948, 0.7773, 0.5386], ["O", 0.5464, 0.7718, 0.4548], ["B", 0.9454, 0.972, 0.8977], ["O", 0.4004, 0.3345, 0.5717], ["B", 0.4805, 0.0869, 0.6341], ["B", 0.9951, 0.1115, 0.8447], ["B", 0.9252, 0.7514, 0.7935], ["B", 0.8724, 0.8496, 0.446], ["O", 0.9569, 0.1948, 0.5921], ["N", 0.0682, 0.7264, 0.9532], ["N", 0.4985, 0.8895, 0.7252], ["B", 0.5946, 0.5324, 0.783], ["O", 0.2553, 0.3929, 0.6194], ["B", 0.1643, 0.3712, 0.6463], ["N", 0.8959, 0.6887, 0.5835], ["O", 0.7437, 0.6146, 0.6345], ["O", 0.4344, 0.9252, 0.7954], ["N", 0.9508, 0.3764, 0.8454], ["O", 0.9319, 0.8771, 0.4791], ["O", 0.4403, 0.791, 0.9657], ["O", 0.131, 0.1377, 0.9746], ["N", 0.4628, 0.0107, 0.6658], ["B", 0.4768, 0.4008, 0.9535], ["O", 0.9768, 0.4547, 0.4321], ["B", 0.1664, 0.8045, 0.5296], ["N", 0.421, 0.2751, 0.4754], ["B", 0.3902, 0.7245, 0.5621], ["B", 0.6573, 0.3986, 0.8336], ["B", 0.1963, 0.3132, 0.7125], ["B", 0.1251, 0.0334, 0.7959], ["B", 0.8677, 0.3804, 0.949], ["N", 0.69, 0.0646, 0.8319], ["O", 0.2614, 0.3375, 0.871], ["B", 0.2031, 0.0902, 0.937], ["B", 0.8995, 0.7155, 0.8595], ["N", 0.6322, 0.14, 0.4064], ["B", 0.5337, 0.989, 0.6999], ["N", 0.1172, 0.0719, 0.836], ["B", 0.3924, 0.8234, 0.5185], ["N", 0.3694, 0.3641, 0.4093], ["O", 0.8821, 0.8613, 0.976], ["B", 0.3461, 0.9277, 0.6593], ["O", 0.6838, 0.7101, 0.5038], ["B", 0.3009, 0.2148, 0.4766], ["O", 0.5335, 0.2056, 0.5372], ["O", 0.5627, 0.198, 0.7938], ["B", 0.3826, 0.7493, 0.9338], ["O", 0.5538, 0.5154, 0.6184], ["B", 0.0861, 0.6242, 0.7806], ["O", 0.9394, 0.2946, 0.9665], ["B", 0.9671, 0.3635, 0.8867], ["O", 0.7113, 0.9826, 0.9613], ["B", 0.4323, 0.8646, 0.7609], ["B", 0.0481, 0.9257, 0.479], ["O", 0.636, 0.0634, 0.7083], ["O", 0.81, 0.3446, 0.407], ["O", 0.4196, 0.3132, 0.7611], ["O", 0.0656, 0.786, 0.5509], ["O", 0.026, 0.0353, 0.7722], ["O", 0.8734, 0.3967, 0.9103], ["B", 0.6682, 0.7476, 0.4671], ["B", 0.5207, 0.2166, 0.4993], ["O", 0.2658, 0.1617, 0.5109], ["O", 0.2094, 0.6346, 0.781], ["O", 0.6865, 0.6233, 0.9133], ["O", 0.62, 0.6374, 0.8037], ["B", 0.645, 0.54, 0.6437], ["B", 0.9735, 0.1618, 0.5551], ["N", 0.207, 0.1378, 0.8996], ["O", 0.3273, 0.0198, 0.8475], ["N", 0.3909, 0.7403, 0.7525], ["B", 0.1246, 0.11, 0.4394], ["O", 0.3742, 0.5232, 0.7549], ["O", 0.7889, 0.4518, 0.9685], ["B", 0.4426, 0.3597, 0.4442], ["N", 0.3817, 0.3844, 0.9815], ["B", 0.664, 0.1796, 0.8172], ["B", 0.321, 0.6349, 0.7629], ["B", 0.2186, 0.0796, 0.6948], ["B", 0.9979, 0.6829, 0.5595], ["O", 0.9557, 0.7021, 0.8948], ["O", 0.9945, 0.3858, 0.514], ["N", 0.821, 0.1068, 0.7529], ["B", 0.8095, 0.9191, 0.9491], ["O", 0.8027, 0.7407, 0.7857], ["N", 0.2912, 0.7888, 0.5417], ["N", 0.786, 0.6567, 0.8507], ["O", 0.0469, 0.8999, 0.9058], ["B", 0.7285, 0.0809, 0.732], ["O", 0.9452, 0.0831, 0.8801], ["B", 0.2396, 0.461, 0.8636], ["N", 0.7657, 0.7694, 0.441], ["B", 0.523, 0.7985, 0.8761], ["B", 0.1838, 0.1784, 0.5403], ["O", 0.2672, 0.9974, 0.9539], ["N", 0.4818, 0.1508, 0.6034], ["B", 0.92, 0.1064, 0.7791], ["O", 0.6214, 0.5242, 0.745], ["B", 0.2548, 0.8473, 0.4645], ["O", 0.2632, 0.8204, 0.427], ["B", 0.5891, 0.1014, 0.4435], ["O", 0.236, 0.9888, 0.7843], ["O", 0.8924, 0.1941, 0.5266], ["O", 0.0528, 0.322, 0.6375], ["N", 0.1546, 0.8517, 0.4898], ["O", 0.6086, 0.1543, 0.4779], ["B", 0.1712, 0.6447, 0.9521], ["N", 0.5676, 0.4203, 0.8035], ["O", 0.1894, 0.3986, 0.6833], ["O", 0.1319, 0.5059, 0.8512], ["O", 0.0814, 0.106, 0.5427], ["B", 0.9994, 0.458, 0.5465], ["O", 0.3445, 0.8381, 0.6359], ["O", 0.1213, 0.6304, 0.4058], ["B", 0.5997, 0.6999, 0.5331], ["B", 0.2848, 0.3335, 0.5867], ["O", 0.0206, 0.5228, 0.7946], ["N", 0.6104, 0.859, 0.861], ["N", 0.6237, 0.623, 0.9809], ["B", 0.4876, 0.8795, 0.4546], ["O", 0.2438, 0.9706, 0.6822], ["N", 0.9029, 0.89, 0.4074], ["O", 0.0719, 0.3183, 0.9035], ["O", 0.1935, 0.2687, 0.5675], ["O", 0.07, 0.0425, 0.4673], ["O", 0.2168, 0.37, 0.748], ["O", 0.8354, 0.9286, 0.9111], ["O", 0.3333, 0.543, 0.8696], ["O", 0.172, 0.5443, 0.9752], ["B", 0.1786, 0.2677, 0.8909], ["B", 0.0249, 0.7783, 0.9166], ["B", 0.9234, 0.2885, 0.503], ["O", 0.5516, 0.2985, 0.9548], ["B", 0.5997, 0.5659, 0.7095], ["B", 0.8917, 0.3627, 0.4359], ["O", 0.8829, 0.2837, 0.466], ["O", 0.6015, 0.1368, 0.0033], ["O", 0.6412, 0.4952, 0.6797], ["O", 0.5329, 0.4512, 0.4383], ["B", 0.6081, 0.5793, 0.9405], ["N", 0.5108, 0.9912, 0.436], ["B", 0.3399, 0.6403, 0.8929], ["N", 0.2743, 0.6747, 0.9277], ["O", 0.6129, 0.6064, 0.5594], ["O", 0.0351, 0.5763, 0.5409], ["B", 0.7125, 0.5815, 0.8768]]}, "definitions": "The barrier for holes is the channel's valence edge less the insulator's, and that for electrons is the insulator's conduction edge less the channel's. By our own rule, the glass's valence edge passes over one filled level for every 20 anions, which in oxides usually puts it 0.2 to 0.7 eV under the highest, and with nitrogen can put it further. Its conduction edge passes over up to as many empty levels that are spread over fewer than ten atoms.", "run_times": ["r²SCAN and HSE06 on the channel's crystal in our DFT code (8 atoms): 26 s on 16 vCPUs (Intel Xeon).", "melt, quench and vibrations of the glass with PET-MAD, 6 runs (136 atoms): 3,403 to 3,578 s each on 4 vCPUs (AMD EPYC).", "r²SCAN relaxation of the glass in our DFT code, 6 runs (136 atoms): 225 to 454 s each on 16 vCPUs (AMD EPYC).", "levels of the glass in our DFT code, once with HSE06 and twice with dielectric-dependent PBE0, 6 runs (136 atoms): 219 to 426 s each on 16 vCPUs (AMD EPYC, Intel Xeon).", "melt and quench of the insulator on the channel with PET-MAD, 10 runs (261 atoms): 1,593 to 4,394 s each on 16 vCPUs (AMD EPYC).", "r²SCAN relaxation of the stack in our DFT code, 10 runs (261 atoms): 129 to 452 s each on 16 vCPUs (AMD EPYC, Intel Xeon)."]}